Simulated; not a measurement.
{"formula": "Eu2In", "space_group": "Pnma", "property": "orbital make-up of the electronic states", "method": {"name": "r²SCAN, with Löwdin's projections of the states", "program": "our DFT code", "known_error": "In our tests on 61 crystals, our DFT code and VASP agreed within 0.05 eV on a centre and 1 point on a share nine times in ten, but another choice of orbitals often changes a share by 10 to 60% of itself, and typically moves a centre by 0.1 eV, or by 0.3 for an early metal's d and 0.7 for a metal's p."}, "notes": ["Our DFT code projects the states on free atoms' orbitals, made orthogonal by Löwdin's method, and our own script averages over energy, so counts and shares are approximate.", "A shell's centre is the mean energy of the middle 80% of its filled states, over all its element's atoms, and its marks are the means around their 10% and 90% points. Its count includes its share of the bonds, so a formally empty shell has one too.", "Energies are from the Fermi level, and states are counted down to −12 eV, or −17 for Eu 5d, In 5s and In 5p. A shell may have gaps between its marks, so its centre is a mean and needn't be a level. Weight in a distant band can pull a mark far out, and the centre too.", "Densities of states are of both spins, and are converged to about 5%, except beside narrow peaks and in dips. Those at the Fermi level are averaged over about 0.1 eV, so beside a steep edge they take in its tail.", "The rest of the states lies in shells that aren't named, such as most elements' outer s, or in no orbital, as between the atoms. Most metals' empty p shells aren't projected on, so their neighbours' counts and shares take in part of that weight.", "The d shell of Eu is wide enough to take in part of the neighbours' states, so its weight in the filled states and at the Fermi level can be too high.", "These states are calculated without spin–orbit coupling, which would split Eu 4f and In 5p.", "The remaining notes are on the crystal's structure and ground state.", "r²SCAN puts Eu's filled 4f levels too high, which narrows the gap of a compound of divalent Eu or closes it, and its volume can be 5% too small.", "r²SCAN can choose the wrong magnetic order in a metal."], "caution": "The crystal's structure or ground state is in some doubt; see the notes after the results.", "structure": {"cell": {"a": 7.241, "b": 5.487, "c": 10.211}, "sites": [["Eu", "4c", 0.0239, 0.25, 0.2067], ["Eu", "4c", 0.1886, 0.25, 0.577], ["In", "4c", 0.2263, 0.25, 0.9004]], "relaxed_in": "r²SCAN", "starting_structure": "a measured one from the Crystallography Open Database"}, "values": {"filled_shells": {"Eu 5d": {"electrons_per_atom": 1.4, "centre_eV": -1.5, "lower_mark_eV": -5.1, "upper_mark_eV": -0.2}, "Eu 4f": {"electrons_per_atom": 6.9, "centre_eV": -0.43, "lower_mark_eV": -0.6, "upper_mark_eV": -0.3}, "In 5s": {"electrons_per_atom": 1.1, "centre_eV": -5.19, "lower_mark_eV": -5.8, "upper_mark_eV": -4.1}, "In 5p": {"electrons_per_atom": 2.2, "centre_eV": -1.09, "lower_mark_eV": -2.3, "upper_mark_eV": -0.2}}, "states_at_the_fermi_level_per_eV_per_atom": 1.43, "mean_states_per_eV_per_atom_in_ranges_from_the_fermi_level": {"−1.5 to 0 eV": 3.87, "−0.3 to 0 eV": 2.04, "0 to 0.3 eV": 0.98, "0 to 1.5 eV": 0.77}, "shares_at_the_fermi_level_percent": {"Eu 5d": 37, "Eu 4f": 30, "In 5p": 28, "In 5s": 1, "the rest": 4}, "states_at_the_fermi_level_per_eV_per_atom_of_its_element": {"Eu 5d": 0.8, "Eu 4f": 0.65, "In 5s": 0.029, "In 5p": 1.19}}, "ground_state": {"method": "r²SCAN", "program": "our DFT code", "energy_above_hull_meV_per_atom": 0, "magnetic_order": "antiferromagnetic"}, "notes_on_the_results": {"notes": ["Within 1.5 eV of the Fermi level the density of states, per eV and atom and averaged over about 0.1 eV, is highest (15.92) at −0.40 eV. It stays above half of that from −0.58 to −0.28 eV. Within 1.5 eV of the Fermi level it is lowest (0.24) at +0.45 eV.", "The remaining notes are on the crystal's structure and ground state.", "Its volume ends 5% smaller than in the measured structure from which it began, which is beyond the usual error."]}, "run_times": {"this_property": ["Our DFT code, r²SCAN single point with density of states (12 atoms, 140 k-points, 756-point k-mesh for the density of states, spin-polarised): 4.8 min on 16 vCPUs (AMD EPYC)."]}}